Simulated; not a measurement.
{"formula": "Li10AuN3", "space_group": "P-6m2", "property": "relaxed structure and formation energy", "method": {"name": "r²SCAN", "program": "dft", "known_error": "On compounds other than oxides and halides in our tests, it missed measured formation enthalpies by 0.06 eV per atom and volumes by 1.6% on average. Its competing phases and elements may have used any of our builds. Put on one zero, their energies agreed within 0.13 meV per atom in nine of ten, but about one magnetic run in fifty ended in another state."}, "notes": ["A learned potential took the relaxation's first steps, and DFT finished it. No distortion of lower symmetry was looked for, except any that an order of spins or orbitals brings, so the crystal may be unstable against one.", "The values with spin–orbit coupling rest on a further run, with no atom moved. All the others leave it out.", "The hull is built from a list of measured and predicted phases of these elements, in the same method. Most of those were relaxed by a learned potential and then loosely by DFT, which in a few left the potential's cell as it was.", "In our tests the cohesive energies of 22 transition metals missed by 0.4 eV per atom on average, and a compound carries its elements' errors in proportion.", "A label such as Li1 counts that element's sites, in the structure's order.", "The formation energy is relative to bcc Li, fcc Au and N₂ molecules.", "Our list of phases has no other structure of this formula, so none was compared.", "With spin–orbit coupling a gap in r²SCAN is usually too narrow, so it needn't be nearer the real one than the gap without."], "caution": "Some of these results are doubtful; see the notes after them.", "values": {"formation_energy_eV_per_atom": -0.45, "energy_above_hull_meV_per_atom": 8, "cohesive_energy_eV_per_atom": 2.85, "band_gap_eV": 0.49, "gap_is_direct": false, "least_direct_gap_eV": 0.72, "density_g_per_cm3": 2.9, "volume_Å3_per_atom": 12.62, "magnetic_order": "none", "formation_energy_with_spin_orbit_eV_per_atom": -0.443, "band_gap_with_spin_orbit_eV": 0.38, "least_direct_gap_with_spin_orbit_eV": 0.61, "dimensions_of_bonding": 3, "is_polar": false, "nearest_neighbours_Å": {"Li–N": 1.91, "Li–Au": 2.85}, "neighbours": {"Li1": "3 N at 2.00 Å [LiN₃ trigonal plane]", "Li2": "2 N at 2.06 Å, 7 Li (1 at 2.11, 2 at 2.50 and 4 at 2.81 Å) and 2 Au at 2.85 Å", "Li3": "2 N at 1.95 Å (160° apart), 8 Li (2 at 2.50, 2 at 2.52 and 4 at 2.73 Å) and 2 Au at 3.36 Å", "Li4": "2 N at 1.91 Å (179° apart)", "Au": "12 Li (6 at 2.85 and 6 at 3.36 Å)", "N": "7 Li at 1.91 to 2.06 Å [NLi₇ pentagonal bipyramid]"}, "shortest_distances_of_other_pairs_Å": {"Au–Au": 3.82}, "lowest_mixture_of_other_formulas": [{"formula": "Li3N", "space_group": "P6/mmm", "share_of_atoms": 0.857, "formation_energy_eV_per_atom": -0.446, "structure_is_from": "the Materials Project"}, {"formula": "LiAu", "space_group": "Pm-3m", "share_of_atoms": 0.143, "formation_energy_eV_per_atom": -0.531, "structure_is_from": "the Materials Project"}], "energy_above_that_mixture_meV_per_atom": 8}, "structure": {"cell": {"a": 7.305, "c": 3.822}, "sites": [["Li", "1a", 0, 0, 0], ["Li", "3j", 0.1667, 0.8333, 0], ["Li", "3j", 0.5519, 0.4481, 0], ["Li", "3k", 0.8411, 0.1589, 0.5], ["Au", "1d", "1/3", "2/3", 0.5], ["N", "3j", 0.8422, 0.1578, 0]], "relaxed_in": "r²SCAN", "before_relaxation": {"source": "a calculated one, made by putting other elements into a structure from the Materials Project or the Crystallography Open Database and relaxing it with the learned potential PET-OMat", "space_group": "P-6m2", "cell": {"a": 7.342, "c": 3.845}, "sites": [["Li", "1a", 0, 0, 0], ["Li", "3j", 0.1679, 0.8321, 0], ["Li", "3j", 0.5519, 0.4481, 0], ["Li", "3k", 0.8421, 0.1579, 0.5], ["Au", "1d", "1/3", "2/3", 0.5], ["N", "3j", 0.8422, 0.1578, 0]]}}, "notes_on_the_results": {"notes": ["With a gap as narrow as this crystal's, r²SCAN can put the wrong valley lowest, as it does in Ge.", "Through its 3 N, Li1 shares edges with 3 Li, and corners with 12 Li (Li–N–Li 90 to 140°). Through its 2 N, Li2 shares an edge with 1 Li, and corners with 10 Li (Li–N–Li 77 to 157°). Through their 2 N, Li3 and Li4 each share corners with 12 Li (Li–N–Li 77 to 179°). That count leaves out Au.", "No moments survive from a start with parallel spins.", "The band gap is indirect, from a point near k = (0.33, 0.33, 0.34) to A. The least direct gap lies at A. Here k is in the reciprocal axes of the conventional cell.", "In r²SCAN, a gap as narrow as this crystal's is often half the real one, or less."]}, "run_times": {"relaxation_and_ground_state": ["r²SCAN single point, 4 runs (14 atoms): from 10 s (112 k-points) to 17 s (96 k-points, spin-polarised) on 4 vCPUs (Intel Xeon), summing to 50 s.", "r²SCAN relaxation (14 atoms, 128 k-points, 5 steps): 17 s on 4 vCPUs (Intel Xeon).", "r²SCAN single point with band energies (14 atoms, 200 k-points, bands at 89 k-points): 6 s on 16 vCPUs (Intel Xeon).", "r²SCAN single point with band energies, 2 runs (14 atoms, 200 k-points): 13 s (bands at 21 k-points) and 16 s (bands at 15 k-points) on 4 vCPUs (Intel Xeon).", "r²SCAN+SOC single point with band energies, 2 runs (14 atoms, 112 k-points): 5 s (with a search for the band edges over many further k-points) and 8 s (bands at 10 k-points) on 16 vCPUs (Intel Xeon).", "Together these used 11 vCPU-minutes."]}}